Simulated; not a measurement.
{"film": "amorphous InGaZnO₄", "defect": "an oxygen vacancy", "method": "Plane-wave PAW DFT in VASP 6.6.1, with the potentials In_d, Ga_d_GW, Zn, O and H, at 450 eV, in a periodic amorphous cell of about 72 metal atoms, made self-consistent at the one k-point (¼, ¼, ¼). Each run begins with a rough one in PBEsol, which in a charged cell gives a BRMIX warning, as it starts from neutral atoms. Every run is a single point at a structure that r²SCAN relaxed in our DFT code, in a cell that a learned potential had quenched. A defect's structure is a minimum from a search about one site. It needn't be the lowest there, nor its charge the stable one. The cell has one defect for about 100 O, and a uniform background cancels any charge. Its O are matched to the perfect film's by the least movement, which also names any vacant site, and a distance from the defect is from the nearest of that site and its H. r²SCAN and LAK are meta-GGAs, and HSE06 is a screened hybrid. A quadrupole coupling, as NMR sees it, is C_Q = eQV_zz/h, where V_zz is the largest principal value in size of the electric field gradient at the nucleus, with the atoms at rest and no spin. η is that tensor's asymmetry, from 0 to 1, and near 1 the sign of C_Q means little. Q is 2.85783 for ²H, −25.58 for ¹⁷O, 772 for ¹¹⁵In, 107 for ⁷¹Ga and 122 for ⁶⁷Zn, in mb (Pyykkö, Mol. Phys. 116, 1328, 2018), the last good to 8%. The cores are frozen, so their polarisation is left out. The atoms described are any H, any hydroxyl's O, the nearest metal to any H on metal and, where electrons are trapped, the nearby metal or pair of metals whose spheres gain most s electrons in r²SCAN. Beside an H, those must also match the metals that hold the electrons in our DFT code. If that leaves no O or no metal, the most changed one is added, which is that within 4 Å whose 1s level the defect moves most, up or down. In, Ga and Zn count as bonded to O within 2.65, 2.35 and 2.5 Å, and to H within 2.45, 2.2 and 2.25, and H to O within 1.3.", "film's_making": "The film is modelled by 8 cubic, periodic and stoichiometric cells of 168 atoms, with no surface and no hydrogen of their own. A learned potential cooled each from a melt, at 10 K/ps from 1,900 to 700 K, at no pressure. r²SCAN relaxed the cells to zero pressure, though a cube keeps a shear stress of about 1 GPa, and aged them: it put a vacancy (neutral, and +2) or a proton at each O, or a hydride beside each metal atom, relaxed, undid that and relaxed again, and kept any form that was over 0.04 eV lower with no O–O or metal–metal bond. A wider search can still find lower ones. A sputtered or ALD film isn't made so, and its structure may differ.", "known_errors": "Against PySCF's r²SCAN with all electrons in 11 small molecules, the gradients at In, Ga and Zn were on average 10 to 12% too small with the usual potentials, and 2 to 4% with semicore ones, which free the next s and p shells. With either they were about 4% too small at O, and 3% too large at H. In four cells of amorphous InGaZnO₄, semicore potentials raised In's by 10%, Ga's by 9% and Zn's by 4%. No value here is corrected for that. In five defects' cells with the usual potentials, a cutoff of 600 eV or four k-points moved an element's in r²SCAN by under 1% on average. No larger cell was tried, and no second code has repeated a film.", "lab_check": "Against seven measured couplings of Zn, Ga and O in crystalline oxides and hydroxides, r²SCAN's median miss was 20%, which misses our bar of 15%, LAK's 20% and HSE06's 18%. r²SCAN's were 20 to 26% too small at three Ga, 43% at the one Zn, and up to 17% too large at three O. With semicore potentials, which we tried afterwards, its median miss was 18%. We found none at In or H, or in a film.", "series": "Quadrupole couplings: oxygen vacancies in amorphous InGaZnO₄", "cell": {"name": "cell 7, site 140", "atoms_with_no_defect": "In24 Ga24 Zn24 O96", "side_Å": 12.85, "film's_density_g/cm³": 5.84}, "charge": "+2", "metals_about_the_vacant_site_in_the_perfect_film": "In2Ga", "atoms_within_4_Å_of_the_defect_or_described_below,_by_their_numbers_in_this_cell,_xyz_in_Å": "the vacant site: 0.00 0.00 0.00; In 19: -1.34 -1.35 1.32; O 143: 0.77 -1.94 1.39; O 150: -1.74 -2.25 -0.52; O 122: -2.02 2.10 0.13; Ga 27: 2.41 -1.03 1.30; In 13: -1.14 2.17 -1.79; O 76: 0.92 2.29 -2.04; O 102: 2.63 0.71 1.70; O 166: 2.98 -1.12 -0.47; O 153: 1.32 2.88 0.69; O 72: -1.38 0.45 -2.92; O 139: -1.19 -0.30 3.07; O 158: 0.58 -2.10 -2.89; Ga 33: -3.53 1.01 0.15; O 165: -3.41 -0.44 1.35; Ga 32: -0.07 -0.56 -3.71; Ga 45: 3.12 2.28 0.67; O 146: -3.66 0.01 -1.42; Ga 37: -3.23 -1.78 -1.54", "nuclei": [{"nucleus": "¹⁷O of atom 139", "is": "the most changed O within 4 Å", "neighbours_(and_how_many_O_each_metal_has)": "Zn at 1.86 Å (3 O), In at 2.04 Å (5 O), In at 2.10 Å (5 O)", "from_the_defect_Å": 3.3, "in_the_perfect_film": "Zn at 1.95 Å (5 O), In at 2.07 Å (5 O), In at 2.08 Å (6 O)", "moved_from_there_Å": 0.18, "in_the_perfect_film_in_r²SCAN": {"C_Q_MHz": 4.74, "η": 0.67}, "C_Q_MHz": {"r²SCAN": 4.53, "LAK": 4.23, "HSE06": 4.76}, "η": {"r²SCAN": 0.06, "LAK": 0.05, "HSE06": 0.05}}, {"nucleus": "¹¹⁵In of atom 19", "is": "the most changed metal within 4 Å", "neighbours": "O at 2.04, 2.07, 2.08, 2.19 and 2.27 Å; nearest metal Ga at 2.92 Å", "from_the_defect_Å": 2.31, "in_the_perfect_film": "O at 2.08, 2.11, 2.13, 2.14, 2.29 and 2.45 Å; nearest metal Ga at 2.98 Å", "moved_from_there_Å": 0.22, "in_the_perfect_film_in_r²SCAN": {"C_Q_MHz": 311, "η": 0.28}, "C_Q_MHz": {"r²SCAN": -302, "LAK": -298, "HSE06": -323}, "η": {"r²SCAN": 0.5, "LAK": 0.48, "HSE06": 0.49}}], "other_atoms_within_4_Å": {"columns": "the atom (and its neighbours), its distance from the defect in Å, C_Q in MHz in the perfect film in r²SCAN, the same here in r²SCAN, LAK and HSE06, and η here in r²SCAN", "rows": ["O 143 (InGa2, was InGa2Zn) 2.51 4.33 5.42 5.02 5.67 0.50", "O 150 (InGa2) 2.89 3.84 4.59 4.33 4.74 0.17", "O 122 (InGa2) 2.91 7.09 6.03 5.69 6.21 0.18", "Ga 27 (4 O) 2.92 -15.8 19.1 19.1 19.8 0.57", "In 13 (5 O, was 4 O) 3.04 178 250 246 264 0.51", "O 76 (In3) 3.20 4.79 4.33 -3.93 4.52 0.94", "O 102 (InGa2) 3.21 5.18 4.84 4.45 5.08 0.59", "O 166 (In2Ga) 3.22 5.21 5.62 5.26 5.85 0.58", "O 153 (In2Ga) 3.24 3.98 4.38 4.01 4.58 0.11", "O 72 (InGaZn) 3.27 5.18 4.78 4.37 5.01 0.66", "O 158 (InGaZn) 3.62 5.85 5.84 5.35 6.11 0.69", "Ga 33 (4 O) 3.68 -9.8 -9.7 -9.6 -9.9 0.85", "O 165 (In2GaZn) 3.70 2.90 2.65 2.56 2.72 0.98", "Ga 32 (4 O) 3.75 -12.5 -15.0 -15.0 -15.6 0.53", "Ga 45 (5 O) 3.92 15.4 18.1 18.0 18.7 0.35", "O 146 (Ga2Zn) 3.92 5.05 5.57 5.21 5.74 0.81", "Ga 37 (4 O) 3.99 -15.7 -15.6 -15.5 -16.3 0.32"]}, "run_times": ["r²SCAN ground state, with core levels and field gradients, in VASP, 2 runs (167 to 168 atoms): 541 to 560 s each on 16 vCPUs (AMD EPYC, Intel Xeon).", "LAK ground state, with core levels and field gradients, in VASP (167 atoms): 555 s on 16 vCPUs (Intel Xeon).", "HSE06 ground state, with core levels and field gradients, in VASP (167 atoms): 3,835 s on 16 vCPUs (AMD EPYC)."]}